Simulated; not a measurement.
{"formula": "Ba2P2Se6", "space_group": "P2_1/c", "property": "point defect", "of": {"defect": "Cl on Se's site", "site": ["Se", "4e", 0.1455, 0.2022, 0.9633]}, "method": {"name": "HSE06 supercell at one k-point, with the atoms held where r²SCAN+rVV10 left them after a search in PBEsol, and corrected for its size", "program": "VASP 6.6.1, with our DFT code for the band gap and the permittivities, and pydefect 0.10.1 for the correction", "known_error": "Twenty donors' levels were 0.13 eV from measured ones on average, but the eight deeper than 0.1 eV were 0.3 off and the worst 1.2; it binds localised holes less deeply than our study in r²SCAN, by up to 2 eV in the widest gaps."}, "notes": ["Only the nearest neighbours are listed, so longer bonds may be left out.", "The remaining notes are on the crystal's structure and ground state.", "The gap in r²SCAN+rVV10 is typically 20 to 30% too narrow, by our tests."], "caution": "Some of these results are doubtful; see the notes after them.", "structure": {"cell": {"a": 7.045, "b": 7.857, "c": 12.437, "beta": 123.68}, "sites": [["Ba", "4e", 0.2099, 0.0921, 0.2499], ["P", "4e", 0.1049, 0.6117, 0.0598], ["Se", "4e", 0.1455, 0.2022, 0.9633], ["Se", "4e", 0.2839, 0.7063, 0.9734], ["Se", "4e", 0.3257, 0.5175, 0.2571]], "relaxed_in": "r²SCAN+rVV10", "starting_structure": "a measured one from the Crystallography Open Database"}, "values": {"host_band_gap_eV": 3.13, "stable_charges": [1, -1], "further_charges_may_be_stable": true, "transition_levels": [{"charges": "+1/-1", "above_valence_band_eV": 1.47, "below_conduction_band_eV": 1.66}]}, "ground_state": {"method": "r²SCAN+rVV10", "program": "our DFT code", "energy_above_hull_meV_per_atom": 0, "magnetic_order": "none"}, "notes_on_the_results": {"notes": ["Charges from +1 to −1 were calculated, in a supercell of 60 atoms whose images lie 10.6 Å apart. There, at one mean-value k-point, away from Γ, VASP relaxed twelve defect structures with PBEsol, and then, with r²SCAN+rVV10, the best at each charge that the defect held. A relaxation stops, often at its first step in the second functional, once it is predicted to gain under 4 meV more in the first or 8 meV in the second, and that gain is counted. One that runs out of steps may have up to 50 meV left. The size correction (after Kumagai and Oba) uses a static permittivity of 8.8 to 10.3 by axis. Of three sites it is on the one that is lowest at a charge of +1, by 0.02 and 0.07 eV in PBEsol. Its other charges were started only there, and on another site its levels may differ.", "VASP then ran HSE06 on four of the defect's structures and on the perfect cell, with the atoms held. Those are the states that were stable in r²SCAN or might become so, and the hybrid hasn't tested any other charge. The valence-band top is the perfect cell's highest level, moved by r²SCAN's step from its k-point to the true top, and the gap of 3.1 eV is HSE06's by our DFT code.", "As the Fermi level rises through the gap, the defect's charge goes from +1 to −1. (+1/−1) lies 1.47 eV above the valence-band top and 1.66 eV below the conduction-band bottom. It takes more than one electron at once, but there the charge 0 lies 0.08 eV higher, so near that a negative U isn't shown.", "Counting from the valence-band top, the study from r²SCAN+rVV10's energies, in the same gap, has (+1/0) unsettled at 1.31 eV; (0/−1) at 1.53 eV. That study's energy at a charge of 0 isn't plain r²SCAN's, whose self-interaction tends to spread a carrier. The trapped hole's energy is taken from its orbital, as calculated in the same structure without that carrier.", "At a charge of +1, it has 1 P at 2.18 Å, where Se had 1 P at 2.18 Å. At a charge of −1, it has 3 Ba at 3.07 to 3.23 Å, 1 P at 3.14 Å and 4 Se at 3.30 to 3.54 Å, where Se had 1 P at 2.18 Å, 1 Ba at 3.35 Å and 1 Se at 3.71 Å, and lies 0.9 Å off the site.", "With self-interaction taken out, the study in r²SCAN traps a hole 1.53 eV from the valence-band top, at a charge of 0. Methods can differ by half an eV or more on such a carrier, even on one structure.", "HSE06 often makes so wide a gap too narrow, by a few tenths of an eV or, in the widest, by over 2 eV, so levels may lie further from one edge or both than is given, and one just inside the true gap may be missed.", "The remaining notes are on the crystal's structure and ground state.", "Learned potentials relaxed some other structures of this formula and put them higher, and DFT didn't calculate them, so one may still be lower."]}, "run_times": {"this_property": ["Our DFT code, r²SCAN single point, 2 runs (20 atoms): 11 s (24 k-points) and 58 s (72 k-points) on 4 vCPUs (Intel Xeon).", "Our DFT code, r²SCAN single point with band energies, 2 runs (20 atoms, 24 k-points): 19 s (bands at 65 k-points) and 27 s (bands at 55 k-points) on 16 vCPUs (AMD EPYC).", "Our DFT code, r²SCAN single point with band energies, 2 runs (20 atoms): 26 s (24 k-points, bands at 15 k-points) and 27 s (36 k-points, bands at 4 k-points) on 4 vCPUs.", "Our DFT code, HSE06 single point with band energies (20 atoms, 24 k-points, bands at 3 k-points): 3.5 min on 32 vCPUs (AMD EPYC).", "Our DFT code, r²SCAN DFPT Γ-point phonons, permittivity and Born charges with their ground state (20 atoms, 36 k-points, further k-points of its own for the field's response): 2.4 min on 16 vCPUs (AMD EPYC).", "pydefect, finite-size charge corrections, 40 runs: 2 to 6 s each on 4 vCPUs, summing to 2.1 min.", "Its runs, timed or not, include those on the perfect crystal, and the semilocal search for the defect's structures."]}}